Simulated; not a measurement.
{"formula": "Ti2I3Br3", "space_group": "P-62m", "property": "refractive index and optical absorption", "method": {"name": "r²SCAN+U+rVV10 by independent particles, moved to HSE06's gap, without excitons, local fields, phonons or spin–orbit coupling", "program": "dft", "known_error": "We have no test on magnets, and in our tests on 54 other crystals with direct gaps over 1.2 eV, it missed the refractive index measured below the gap by 3% on average."}, "notes": ["In a magnet one shift for all transitions is crude, and those within an ion's own shell, which colour many such crystals, are missing. Local fields would lower the index and the absorption most for light polarised perpendicular to its chains. If p, d or f levels of I form a band edge, spin–orbit coupling mixes them, which can brighten a weak or forbidden transition, though not one that parity forbids, and can shrink the spread between polarisations.", "HSE06 can hold up moments and open a false gap in a compound that is really a metal, as many with one d electron or a mixed valence are.", "The onsets share the error of HSE06's gap. In our tests on 44 magnetic insulators of 3d metals, HSE06 missed the measured gap, mostly an edge of absorption, by 0.7 eV on average, and was usually too wide.", "The remaining notes are on the crystal's structure and ground state.", "In our tests on five chlorides and bromides, the gap in r²SCAN with a U was up to 1.5 eV too narrow.", "r²SCAN+U+rVV10 can choose the wrong magnetic order, or give one to a crystal that really has none.", "A U can give moments to a compound with one d electron that really has none, as it does the metal SrVO₃, and VO₂, whose ions really pair."], "caution": "Some of these results are doubtful; see the notes after them.", "structure": {"cell": {"a": 6.984, "c": 6.396}, "sites": [["Ti", "2e", 0, 0, 0.2574], ["I", "3f", 0.325, 0, 0], ["Br", "3g", 0.7016, 0, 0.5]], "relaxed_in": "r²SCAN+U+rVV10 (U = 1.4 eV on Ti)", "starting_structure": "a calculated one from the Open Quantum Materials Database"}, "values": {"refractive_index_at_long_wavelengths": 2.19, "electronic_permittivity": 4.8, "refractive_index_at_589_nm": 2.38, "refractive_index_at_589_nm_by_polarisation": {"across c": 2.32, "along c": 2.48}, "birefringence_at_long_wavelengths": 0.135, "birefringence_at_589_nm": 0.166, "abbe_number": null, "onset_of_direct_absorption_at_1_per_μm_eV": 2.37, "onset_above_band_gap_eV": 0.11, "onset_of_direct_absorption_at_10_per_μm_eV": 2.81, "direct_absorption_at_589_nm_per_μm": 0, "efficiency_of_an_ideal_solar_cell_0.5_μm_thick_by_direct_absorption_percent": 13.0}, "ground_state": {"method": "r²SCAN+U+rVV10", "program": "dft", "energy_above_hull_meV_per_atom": 26, "magnetic_order": "antiferromagnetic"}, "notes_on_the_results": {"notes": ["Every transition is moved up by 0.80 eV, which makes the least direct gap 2.26 eV, as in HSE06. That is also its band gap.", "The transition across r²SCAN+U+rVV10's least direct gap is weak: its Kane energy 2|p|²/m is 0.02 eV, as a mean over polarisations (0.03 across c and 0.00 along c). Several states lie at each end, and the Kane energy is summed over those at one end. The first transition at that point whose mean Kane energy is 1 eV or more lies 1.33 eV higher.", "Some polarisation reaches 1 per μm at 2.32 eV, and at 2.44 eV all of them do, a spread of 0.12 eV. By axis, it is first reached at 2.33 eV across c and 2.44 eV along c.", "Up to 9 eV, the mean ε₂, smoothed by 0.1 eV, has 5 peaks, of which the lowest in energy and the most prominent are 2.3 at 2.9 eV, 4.4 at 3.6 eV, 5.2 at 4.1 eV and 4.7 at 5.4 eV.", "The mean index rises by 0.1857 from 656 to 486 nm, for an Abbe number of 7.4, which doesn't count, since the crystal absorbs at or near those wavelengths.", "Sunlight (AM1.5G) offers 9.6 mA/cm² above the band gap of 2.26 eV, of which a film 500 nm thick on a mirror, with no reflection at its front, absorbs 7.2. With only the radiative loss of a perfect absorber with that gap, a film's efficiency would be 13.0%.", "The order of its spins splits polarisations that the given structure makes alike, so the spread of the onsets is unsure, and the birefringence may owe something to that order."]}, "run_times": {"this_property": ["HSE06 single point with band energies (16 atoms, 18 k-points, bands at 6 k-points, spin-polarised): 90 s on 16 vCPUs (Intel Xeon).", "r²SCAN+U+rVV10 single point with independent-particle optics (16 atoms, 72 k-points, 209 bands, k·p interpolation between the k-points, spin-polarised): 71 s on 16 vCPUs (AMD EPYC).", "r²SCAN+U+rVV10 single point with independent-particle optics (16 atoms, 72 k-points, 1 k-point for the optics, 47 empty bands, spin-polarised): 77 s on 16 vCPUs (Intel Xeon).", "Together these used 63 vCPU-minutes."]}}